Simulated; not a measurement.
{"what": "the Y 3d, O 1s and N 1s XPS lines at a defect", "defect": "Y in place of Hf", "place": "2.8 Å from the electrode's outer plane at interface 1", "stack": "monoclinic HfO₂(010) between TiN(001) electrodes", "series": ["XPS lines: Impurities in place of the oxide's cation at interface 1, in a stack of monoclinic HfO₂(010) between TiN(001) electrodes, by the element", "XPS lines: Y in place of the oxide's cation at the interface, for monoclinic HfO₂ between electrodes, by the electrode"], "model": "The clean cell has 288 atoms and an area of 107 Å², with sides of 10.6 and 10.7 Å. It repeats the electrode and the oxide with no vacuum, so it's a shorted capacitor with two interfaces, whose outer planes of metal are 21.5 Å apart. The electrode is 5 atomic planes of rock-salt TiN(001). It's strained by +2.5% and −3.0% in the plane, to fit the oxide, which has r²SCAN's lattice. The oxide has its exact formula, with no further oxygen for the electrode. From interface 1 to 2, its planes of 8 cations have 12, 12, 16, 16, 16, 16, 13 and 11 O atoms before, between and after them. The electrode has drawn O outwards, so that the oxide's outer layers are rebuilt and have O vacancies of their own. The learned potential PET-MAD annealed its faces from 2200 K, with springs that kept the electrode whole and the layers from mixing. r²SCAN took the lowest of 3 such stacks, tried 14 local disturbances on it (none of the last round lowered it by over 0.06 eV), and relaxed its atoms and period. It is one model, and a real interface has many structures. ", "method": "XPS binding energies by ΔSCF in VASP 6.6.1, with plane waves to 420 eV and PAW potentials, in the meta-GGA r²SCAN, the meta-GGA LAK and the GGA PBEsol, each self-consistent. A binding energy is the total energy with one core electron taken from one atom, less the ground state's, with the atoms held. The valence electrons relax about the hole. The hole is spherical and has no spin, and the other core electrons are frozen, so there are no multiplets, spin–orbit splittings, satellites or widths. The structures were relaxed beforehand in our DFT code's r²SCAN. The runs have the one k-point (¼, ¼, 0), 0.2 eV of Gaussian smearing and no spin. The electron goes to the Fermi level, so the cell stays neutral. The hole's periodic images are removed by this study's own model of a Gaussian charge between grounded plates, with the oxide's calculated optical permittivity. The metal's electrons screen the hole, partly on its own atom, whose gain is counted in the bands within about 1 eV of the Fermi level. Holes are made only in the metal and within about 5.5 Å of it, since in so small a cell a further one and its images can pull the oxide's conduction band down to the Fermi level. The defect has the lowest form that a search found near its site, from starts that were built by rule or proposed by learned potentials. It's named as it was built, and its bonds show what it became. Only a few of the added and near atoms have a hole. Most near ones were picked for a bond to an added atom or for the largest change of their potential in our DFT code, so they aren't typical. The Fermi level sets its charge. Its own images are removed by that model too, with the static permittivity and a charge that is fitted to the far atoms' levels. The PAW files are Hf_sv_GW, N, O, Ti_sv and Y_sv. Where mixing didn't settle, a run went on by direct minimisation, and any error from FEXCP is that first try's.", "known_errors": "Against measurements, this study's HSE06 values (r²SCAN's at metals) were off on average by 0.32 eV (28.4%) in 55 shifts of atoms at interfaces or defects (with the right sign in 50 of the 51 of 0.3 eV or more), 0.33 eV (12.1%) in 16 shifts between layers (with the right sign in 16 of the 16 of 0.3 eV or more) and 0.42 eV (42% of a typical shift of 1 eV) in 38 lines counted from another element's or from a metal's Fermi level. Our marks are 25% with nine right signs in ten for each of the first two groups, and 0.5 eV for the third. By those, the first misses. Without GeO₂'s values, whose miss led us to change Ge's PAW file, the first group was 0.29 eV (26.6%) off, and the first misses. 49 more measured values have no calculated one. A measured peak's assignment to a bonding is itself often inferred, and some were measured on another shell, as Ga's and Ge's 3d. Of the shifts in the first two groups, O's 12 were 0.50 eV (32.1%) off. As a test of the frozen core, HSE06's shifts between gas molecules were set against all-electron ΔSCF in PySCF: Y 3d was, in one shift, 0.09 eV (8%) too large; O 1s was, on average over 15 shifts, 0.02 eV (1%) off; N 1s was, on average over 5 shifts, 0.07 eV (2%) off. The oxide's binding energies include this model's interface dipole, and are probably too high: against 18 measurements, such stacks' barriers for electrons in our DFT code's HSE06 were 0.8 eV off on average (25%) with oxidised interfaces and 1.3 eV (42%) with stoichiometric ones, mostly too low. In r²SCAN, in two stacks on Ru, a 4 × 4 mesh of k-points lowered the metal's line by 0.12 to 0.13 eV, which can be most of a metal atom's shift, and six of the oxide's by up to 0.06 eV (6% of a shift of 1 eV). In four stacks, twice the area moved eight of the oxide's lines by −0.07 to +0.12 eV. It raised most those whose hole draws part of an electron into the oxide, as happens where the barrier is low. ", "notes": ["The electrode has drawn O outwards, so that the oxide's outer layers are rebuilt and have O vacancies of their own. "], "conventions": "A shift is positive where the binding energy is higher, and counts from a layer's mean line in the clean stack: O 1s from that of the monoclinic HfO₂(010) and N 1s from that of the electrode. A mean line is that of the layer's regular inner atoms, with their mean initial state and the mean screening of up to three of them. In the oxide they are those 3 to 5.5 Å from the metal, which screens them more than it would a thick film, and so unevenly that this zero is uncertain by a few tenths of an eV. A shift's initial-state part is that of the core's Kohn–Sham level in the ground state, and its final-state part is the rest, which comes from how the hole is screened. Each binding energy is calculated as a difference from the same line in a gas, and put on an absolute scale by the measured O 1s at 539.9 eV in H₂O (as given in Huang, J. Chem. Theory Comput., 20, 7990, 2024) and N 1s at 405.56 eV in NH₃ (as given in Huang, J. Chem. Theory Comput., 20, 7990, 2024). A shift uses no measured value. Bader charges are our DFT code's, in r²SCAN, without the hole. Atoms keep their numbers in the clean stack. A depth counts from the plane that divides two layers, which an interface's own atoms can lie on either side of. Added atoms follow the last. A change is an atom's binding energy with the defect, less its own in the clean stack. Places in Å count from the defect's centre, with z across the layers.", "mean_lines_of_the_clean_stack": [{"line": "N 1s", "layer": "electrode", "inner_atoms": 12, "of_which_a_hole_counts_in_the_mean": 1, "shift_eV": "the zero", "N 1s binding energy from the Fermi level, eV": {"r²SCAN": 397.03, "LAK": 396.97, "PBEsol": 397.26}, "standard_deviation_of_their_initial_state_shifts_in_PBEsol_eV": 0.03}, {"line": "O 1s", "layer": "monoclinic HfO₂(010)", "inner_atoms": 25, "of_which_a_hole_counts_in_the_mean": 3, "shift_eV": "the zero", "O 1s binding energy from the Fermi level, eV": {"r²SCAN": 531.34, "LAK": 531.37, "PBEsol": 531.31}, "standard_deviation_of_their_initial_state_shifts_in_PBEsol_eV": 0.31, "part of the line that is screening by the other layers, in the continuum model, eV": -0.27}], "the_same_atoms_in_the_clean_stack": [{"atom": "O128", "place": "2.0 Å into the monoclinic HfO₂(010) from the electrode's outer plane at interface 1", "bonds_angstrom": {"Hf136": 1.956, "Hf132": 1.99, "Ti114": 2.061}, "bond_angles_degrees": [104, 113, 142], "bader_charge": -1.31, "O 1s shift, eV": {"r²SCAN": -0.32, "LAK": -0.32, "PBEsol": -0.29}, "parts_of_PBEsol's_shift_eV": {"initial_state": -0.16, "final_state": -0.13}, "O 1s binding energy from the Fermi level, eV": {"r²SCAN": 531.02, "LAK": 531.05, "PBEsol": 531.03}, "its_gain_of_electrons_with_the_hole_in_r²SCAN": -0.01}, {"atom": "N102", "place": "in the electrode's outer plane at interface 1", "bonds_angstrom": {"Ti118": 2.034, "Ti113": 2.077, "Ti114": 2.085, "Ti87": 2.132, "Ti105": 2.137}, "bader_charge": -1.74, "N 1s shift, eV": {"r²SCAN": -0.22, "LAK": -0.24, "PBEsol": -0.21}, "parts_of_PBEsol's_shift_eV": {"initial_state": -0.17, "final_state": -0.04}, "N 1s binding energy from the Fermi level, eV": {"r²SCAN": 396.81, "LAK": 396.73, "PBEsol": 397.05}}], "with_the_defect": [{"place": "2.8 Å into the monoclinic HfO₂(010) from the electrode's outer plane at interface 1", "new_bonds_angstrom": {"N102–Y289": 2.86, "O123–Y289": 2.3, "O126–Y289": 2.67, "O128–Y289": 2.1, "O140–Hf158": 2.26, "O140–Y289": 2.28, "O141–Y289": 2.25, "O146–Y289": 2.32, "O151–Y289": 2.39}, "atoms_with_a_hole": [{"atom": "Y289", "which": "added", "place": "2.8 Å into the monoclinic HfO₂(010) from the electrode's outer plane at interface 1", "bonds_angstrom": {"O128": 2.097, "O141": 2.246, "O140": 2.276, "O123": 2.303, "O146": 2.317, "O151": 2.39, "O126": 2.672, "N102": 2.865}, "bader_charge": 2.24, "Y 3d binding energy from the Fermi level, less that of gaseous YF₃ from the vacuum, eV": {"r²SCAN": -8.16, "LAK": -7.98, "PBEsol": -8.29}, "its_gain_of_electrons_with_the_hole_in_r²SCAN": 0.19}, {"atom": "O128", "which": "bonded to the added Y", "place": "1.9 Å into the monoclinic HfO₂(010) from the electrode's outer plane at interface 1", "bonds_angstrom": {"Hf132": 1.94, "Ti114": 1.998, "Y289": 2.097}, "bond_angles_degrees": [108, 110, 140], "bader_charge": -1.31, "O 1s shift, eV": {"r²SCAN": -0.9, "LAK": -0.9, "PBEsol": -0.83}, "parts_of_PBEsol's_shift_eV": {"initial_state": -0.64, "final_state": -0.19}, "O 1s binding energy from the Fermi level, eV": {"r²SCAN": 530.44, "LAK": 530.47, "PBEsol": 530.49}, "its_gain_of_electrons_with_the_hole_in_r²SCAN": -0.01, "change_eV": {"r²SCAN": -0.57, "LAK": -0.58, "PBEsol": -0.54}, "parts_of_PBEsol's_change_eV": {"initial_state": -0.48, "final_state": -0.06}}, {"atom": "N102", "which": "bonded to the added Y", "place": "in the electrode's outer plane at interface 1", "bonds_angstrom": {"Ti118": 2.064, "Ti114": 2.091, "Ti113": 2.097, "Ti105": 2.141, "Ti87": 2.149, "Y289": 2.865}, "bader_charge": -1.75, "N 1s shift, eV": {"r²SCAN": -0.23, "LAK": -0.25, "PBEsol": -0.22}, "parts_of_PBEsol's_shift_eV": {"initial_state": -0.19, "final_state": -0.03}, "N 1s binding energy from the Fermi level, eV": {"r²SCAN": 396.8, "LAK": 396.72, "PBEsol": 397.04}, "change_eV": {"r²SCAN": -0.01, "LAK": -0.01, "PBEsol": -0.01}, "parts_of_PBEsol's_change_eV": {"initial_state": -0.01, "final_state": 0.0}}], "near_atoms_angstrom": {"Y289": [0.0, 0.0, 0.0], "O128": [-0.02, -1.89, -0.91], "O141": [1.06, 1.22, 1.55], "O140": [-1.43, 0.14, 1.76], "O123": [2.17, 0.21, -0.74], "O146": [-1.85, 1.18, -0.73], "O151": [0.94, -1.45, 1.65], "O126": [0.62, 2.49, -0.76], "N102": [0.3, 0.43, -2.82], "Hf129": [2.5, 2.09, 0.05], "Ti114": [0.01, -1.64, -2.89], "Hf155": [2.22, -0.15, 2.58], "Hf134": [-1.22, 3.17, -0.43], "Hf158": [-0.47, 1.83, 2.91], "Ti118": [-1.72, 0.85, -2.9], "Ti113": [2.35, 0.01, -2.62], "O138": [-1.21, 3.07, 1.55]}, "PBEsol's initial-state changes of the near atoms' lines, with no hole, eV": {"O128 1s": -0.48, "O141 1s": -0.34, "O140 1s": -0.02, "O123 1s": -0.08, "O146 1s": -0.28, "O151 1s": -0.31, "O126 1s": 0.02, "N102 1s": -0.01, "Hf129 4f": -0.1, "Ti114 2p": 0.08, "Hf155 4f": -0.23, "Hf134 4f": -0.08, "Hf158 4f": 0.01, "Ti118 2p": 0.05, "Ti113 2p": 0.06, "O138 1s": -0.1}}], "agreement_of_the_functionals_on_the_changes": {"margin": 0.1, "all methods": {"on_each_atom's_sign": {"agree": 1, "disagree": 0, "too_close_to_tell": 1}, "on_each_pair's_order": {"agree": 1, "disagree": 0}}, "LAK against r²SCAN": {"on_each_atom's_sign": {"agree": 1, "disagree": 0, "too_close_to_tell": 1}, "on_each_pair's_order": {"agree": 1, "disagree": 0}, "mean_difference": -0.005, "mean_absolute_difference_as_percent_of_the_mean_size": 1.7, "mean_absolute_difference_in_changes_between_atoms_as_percent_of_their_mean_size": 1.8}, "PBEsol against r²SCAN": {"on_each_atom's_sign": {"agree": 1, "disagree": 0, "too_close_to_tell": 1}, "on_each_pair's_order": {"agree": 1, "disagree": 0}, "mean_difference": 0.015, "mean_absolute_difference_as_percent_of_the_mean_size": 5.2, "mean_absolute_difference_in_changes_between_atoms_as_percent_of_their_mean_size": 5.4}}, "median minutes for one hole on 32 CPUs, with each functional starting from the last one's orbitals": {"PBEsol": 17.5, "r²SCAN": 12.2, "LAK": 18.6}, "run_times": ["single points of the ground state in VASP, in PBEsol, then r²SCAN, then LAK, 2 runs (288 atoms): 2,043 to 6,211 s each on 32 vCPUs (AMD EPYC, Intel Xeon).", "single points with a core hole in VASP, in PBEsol, then r²SCAN, then LAK, 9 runs (288 atoms): 1,756 to 4,925 s each on 32 vCPUs (AMD EPYC, Intel Xeon)."]}